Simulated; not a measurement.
{"formula": "RbCu2ThCl8", "space_group": "P-1", "property": "altermagnetism and spin splitting", "method": {"name": "r²SCAN+U+rVV10 (U = 3 eV on Cu)", "program": "dft", "known_error": "Its classing of a given order agreed with a second analysis for all 137 antiferromagnets in our tests, so it is as sure as the calculated order and structure."}, "notes": ["These values belong to the calculated collinear order, which may well not be the real one, and another order would have others.", "The values leave out spin–orbit coupling.", "The remaining notes are on the crystal's structure and ground state.", "In our tests on five chlorides and bromides, the gap in r²SCAN with a U was up to 1.5 eV too narrow.", "r²SCAN+U+rVV10 can choose the wrong magnetic order, or give one to a crystal that really has none."], "caution": "The crystal's structure or ground state is in some doubt; see the notes after the results.", "values": {"is_altermagnet": false, "largest_spin_moment_within_a_sphere_μB": 0.31}, "structure": {"cell": {"a": 6.919, "b": 6.506, "c": 8.965, "alpha": 58.95, "beta": 82.85, "gamma": 72.14}, "sites": [["Rb", "1a", 0, 0, 0], ["Cu", "2i", 0.4452, 0.0751, 0.1425], ["Th", "1b", 0, 0, 0.5], ["Cl", "2i", 0.2023, 0.6672, 0.4109], ["Cl", "2i", 0.1611, 0.3198, 0.2055], ["Cl", "2i", 0.3732, 0.279, 0.8515], ["Cl", "2i", 0.3148, 0.8978, 0.7022]], "relaxed_in": "r²SCAN+U+rVV10 (U = 3 eV on Cu)", "starting_structure": "a calculated one from the Alexandria database"}, "ground_state": {"method": "r²SCAN+U+rVV10", "program": "dft", "energy_above_hull_meV_per_atom": 105, "magnetic_order": "antiferromagnetic"}, "notes_on_the_results": {"notes": ["In the calculated order, spins are parallel out to 3.11 Å, and opposed in all of the Cu–Cu pairs at 5.02 Å and in none at 6.08 Å. The real crystal's pattern can be another.", "It isn't an altermagnet, since a translation takes one spin's atoms to the other's, which makes the two spins' bands the same at every k-point. None of the orders that were searched is one.", "The remaining notes are on the crystal's structure and ground state.", "The crystal's relaxation moved far from the starting structure.", "The crystal's strongest bonds, judged by their lengths, formed layers before its relaxation, and now form a three-dimensional network."]}}